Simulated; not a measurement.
{"formula": "CsK2Na3Br6", "space_group": "C2/m", "property": "orbital make-up of the electronic states", "method": {"name": "r²SCAN+rVV10, with Löwdin's projections of the states", "program": "our DFT code", "known_error": "In our tests on 61 crystals, our DFT code and VASP agreed within 0.05 eV on a centre and 1 point on a share nine times in ten, but another choice of orbitals often changes a share by 10 to 60% of itself, and typically moves a centre by 0.1 eV, or by 0.3 for an early metal's d and 0.7 for a metal's p."}, "notes": ["Our DFT code projects the states on free atoms' orbitals, made orthogonal by Löwdin's method, and our own script averages over energy, so counts and shares are approximate.", "A shell's centre is the mean energy of the middle 80% of its filled states, over all its element's atoms, and its marks are the means around their 10% and 90% points. Its count includes its share of the bonds, so a formally empty shell has one too.", "Energies are from the valence-band top, and states are counted down to −17 eV. A shell may have gaps between its marks, so its centre is a mean and needn't be a level. Weight in a distant band can pull a mark far out, and the centre too.", "The shares of the highest filled and the lowest empty state are means over any states that are degenerate with them. Those within 0.3 eV can differ, since a flatter band nearby can outweigh that state.", "The empty d shell of Cs isn't projected on, so the other atoms' shares take in part of that weight.", "These states are calculated without spin–orbit coupling, which would split Br 4p and Cs 5p.", "The remaining notes are on the crystal's structure and ground state.", "The gap of a halide in r²SCAN+rVV10 is typically 25 to 35% too narrow, by our tests."], "caution": "Some of these results are doubtful; see the notes after them.", "values": {"filled_shells": {"Cs 5p": {"electrons_per_atom": 6.0, "centre_eV": -6.4, "lower_mark_eV": -6.6, "upper_mark_eV": -5.9}, "K 3p": {"electrons_per_atom": 6.0, "centre_eV": -11.77, "lower_mark_eV": -12.0, "upper_mark_eV": -11.7}, "Br 4p": {"electrons_per_atom": 5.8, "centre_eV": -0.7, "lower_mark_eV": -1.4, "upper_mark_eV": -0.2}}, "shares_within_0.3_eV_of_the_valence_band_top_percent": {"Br 4p": 98, "the rest": 2}, "shares_within_0.3_eV_of_the_conduction_band_bottom_percent": {"Br 4p": 2, "the rest": 98}, "shares_of_the_highest_filled_state_percent": {"Br 4p": 97, "the rest": 3}, "shares_of_the_lowest_empty_state_percent": {"the rest": 100}}, "structure": {"cell": {"a": 19.7, "b": 4.42, "c": 9.118, "beta": 104.96}, "sites": [["Cs", "2a", 0, 0, 0], ["K", "4i", 0.3326, 0, 0.6652], ["Na", "2c", 0, 0, 0.5], ["Na", "4i", 0.3333, 0, 0.1728], ["Br", "4i", 0.1619, 0, 0.5949], ["Br", "4i", 0.1794, 0, 0.0732], ["Br", "4i", 0.493, 0, 0.2853]], "relaxed_in": "r²SCAN+rVV10", "starting_structure": "a calculated one from the Alexandria database"}, "ground_state": {"method": "r²SCAN+rVV10", "program": "our DFT code", "energy_above_hull_meV_per_atom": 43, "magnetic_order": "none"}, "notes_on_the_results": {"notes": ["The highest energy at which Cs 5p holds most of the states is −6.20 eV, and the next band begins 4.50 eV above that. The highest energy at which K 3p holds most of the states is −11.60 eV, and the next band begins 4.85 eV above that.", "The rest of the states lies in shells that aren't named, such as most elements' outer s, or in no orbital, as between the atoms. At the conduction-band bottom it is so large that the named shells are a poor description. Most metals' empty p shells aren't projected on, so their neighbours' counts and shares take in part of that weight."]}, "run_times": {"this_property": ["Our DFT code, r²SCAN+rVV10 single point with density of states (12 atoms, 108 k-points, 1,183-point k-mesh for the density of states): 1.7 min on 16 vCPUs (Intel Xeon)."]}}